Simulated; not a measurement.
{"formula": "LaMg", "space_group": "Pm-3m", "property": "relaxed structure and ground state", "method": {"name": "r²SCAN", "program": "VASP 6.6.1", "in_general": "The crystal is relaxed with density functional theory in VASP, a plane-wave PAW code, using r²SCAN, a meta-GGA functional, with spin. DFT starts from a learned potential's guess (PET-MAD or PET-OMat) where that lies near the starting structure, and from the starting structure too where the guess goes far. A few collinear magnetic orders are tried wherever a moment survives, and the relaxation keeps the starting symmetry unless such an order lowers it. All this is at 0 K, for perfectly ordered crystals, without zero-point energy, spin–orbit coupling, a Hubbard U or long-range dispersion forces. VASP gives the energies, forces and stresses, and our own optimiser moves the atoms and the cell, with the stress corrected for the finite cutoff."}, "values": {"volume_Å3_per_atom": 31.46, "density_g_per_cm3": 4.31, "formation_energy_eV_per_atom": -0.126, "cohesive_energy_eV_per_atom": 2.95, "band_gap_eV": 0.0, "magnetic_order": "none"}, "structure": {"cell": {"a": 3.978}, "sites": [["La", "1a", 0, 0, 0], ["Mg", "1b", 0.5, 0.5, 0.5]], "relaxed_in": "r²SCAN", "starting_structure": "a measured one from the Crystallography Open Database", "before_relaxation": {"space_group": "Pm-3m", "cell": {"a": 3.97}, "sites": [["La", "1a", 0, 0, 0], ["Mg", "1b", 0.5, 0.5, 0.5]]}}, "measured": ["Measured at an unlisted temperature: a = 3.970 Å (Iandelli and Palenzona, Journal of the Less-Common Metals 9, 1, 1965; COD 1523871). The relaxed volume is 0.6% larger."], "notes_on_the_results": {"notes": ["Relaxed LaMg: space group Pm-3m, 2 atoms in the primitive cell, 31.46 Å³ per atom, 4.31 g/cm³", "Neighbours: La has 8 Mg at 3.44 Å and 6 La at 3.98 Å. Mg has 8 La at 3.44 Å [cube]. The shortest Mg–Mg distance is 3.98 Å.", "Formation energy: −0.126 eV per atom, from double hcp La (space group P6_3/mmc) and hcp Mg (space group P6_3/mmc).", "Cohesive energy: 2.95 eV per atom, from free atoms. The elements' own are La 3.93, Mg 1.71. These all leave out spin–orbit coupling, which usually lowers a free atom's energy more than a bound one's, and so would probably lower the crystal's cohesive energy by up to about 0.04 eV per atom.", "Magnetism: no moments. No lower state came from starting with parallel spins.", "Band gap (r²SCAN): none, so it is a metal. The density of states at the Fermi level, averaged over about 0.1 eV, is 1.06 per eV per atom."]}, "run_times": {"this_calculation": ["VASP, r²SCAN single point, 3 runs (2 atoms, light settings): from 28 s (686 k-points) to 62 s (686 k-points, spin-polarised) on 4 vCPUs (Intel Xeon), summing to 2.2 min.", "The learned potential PET-OMat, finite-difference Hessian to precondition DFT's relaxation, 2 runs (2 atoms): 9 to 18 s each on 4 vCPUs (AMD EPYC).", "VASP, r²SCAN relaxation, 2 runs (2 atoms, 3 steps): 90 s (686 k-points) and 2.6 min (2,048 k-points) on 4 vCPUs (Intel Xeon).", "VASP, r²SCAN single point with band energies (2 atoms, 686 k-points, bands at 100 k-points): 54 s on 4 vCPUs (Intel Xeon).", "Together these used 30 vCPU-minutes."]}}